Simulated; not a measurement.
{"formula": "Li2La3Pb4", "space_group": "C2/m", "property": "relaxed structure and formation energy", "method": {"name": "r²SCAN", "program": "our DFT code", "known_error": "On alloys and other crystals with few anions or none in our tests, it missed measured formation enthalpies by 0.05 eV per atom and volumes by 1.5% on average. Its competing phases and elements may have used any of our builds. Put on one zero, their energies agreed within 0.13 meV per atom in nine of ten, but about one magnetic run in fifty ended in another state."}, "notes": ["A learned potential took the relaxation's first steps, and DFT finished it. No distortion of lower symmetry was looked for, except any that an order of spins or orbitals brings, so the crystal may be unstable against one.", "The hull is built from a list of measured and predicted phases of these elements, in the same method. Most of those were relaxed by a learned potential and then loosely by DFT, which in a few left the potential's cell as it was.", "Without spin–orbit coupling, which lowers free atoms of Tl, Pb, Bi and Po, the cohesive energy is too high.", "The states at the Fermi level are averaged over about 0.1 eV.", "A label such as La1 counts that element's sites, in the structure's order.", "The formation energy is relative to bcc Li, double hcp La and fcc Pb.", "Our list of phases has no other structure of this formula, so none was compared."], "values": {"formation_energy_eV_per_atom": -0.7, "energy_above_hull_meV_per_atom": 17, "cohesive_energy_eV_per_atom": 3.61, "band_gap_eV": 0.0, "states_at_fermi_level_per_eV_per_atom": 0.43, "unenhanced_sommerfeld_coefficient_mJ_per_K2_per_mol_of_atoms": 1.02, "density_g_per_cm3": 8.15, "volume_Å3_per_atom": 28.52, "magnetic_order": "none", "formation_energy_with_spin_orbit_eV_per_atom": -0.73, "band_gap_with_spin_orbit_eV": 0.0, "states_at_fermi_level_with_spin_orbit_per_eV_per_atom": 0.45, "dimensions_of_bonding": 3, "is_polar": false, "nearest_neighbours_Å": {"Li–Pb": 2.76, "Li–La": 3.24, "La–Pb": 3.36}, "neighbours": {"Li": "4 Pb (2 at 2.76, 1 at 2.77 and 1 at 3.08 Å), 4 La (1 at 3.24, 2 at 3.39 and 1 at 3.72 Å) and 2 Li at 3.47 Å", "La1": "8 Pb (4 at 3.36, 2 at 3.45 and 2 at 3.85 Å)", "La2": "4 Li (1 at 3.24, 2 at 3.39 and 1 at 3.72 Å), 8 Pb at 3.41 to 3.78 Å and 1 La at 3.96 Å", "Pb1": "3 Li (2 at 2.76 and 1 at 3.08 Å), 1 Pb at 3.18 Å and 6 La at 3.41 to 3.78 Å", "Pb2": "1 Li at 2.77 Å, 2 Pb at 3.13 Å and 6 La at 3.36 to 3.85 Å"}, "lowest_mixture_of_other_formulas": [{"formula": "Li4La3Pb4", "space_group": "Immm", "share_of_atoms": 0.611, "formation_energy_eV_per_atom": -0.696, "structure_is_by_analogy": true}, {"formula": "La3Pb4", "space_group": "Cmcm", "share_of_atoms": 0.389, "formation_energy_eV_per_atom": -0.752, "structure_is_by_analogy": true}], "energy_above_that_mixture_meV_per_atom": 17}, "structure": {"cell": {"a": 12.098, "b": 4.787, "c": 9.266, "beta": 106.92}, "sites": [["Li", "4i", 0.3138, 0, 0.6343], ["La", "2a", 0, 0, 0], ["La", "4i", 0.3692, 0, 0.3122], ["Pb", "4i", 0.0791, 0, 0.3895], ["Pb", "4i", 0.2966, 0, 0.9255]], "relaxed_in": "r²SCAN", "before_relaxation": {"source": "a calculated one from the Open Quantum Materials Database", "space_group": "C2/m", "cell": {"a": 12.032, "b": 4.809, "c": 9.262, "beta": 106.8}, "sites": [["Li", "4i", 0.3104, 0, 0.6295], ["La", "2a", 0, 0, 0], ["La", "4i", 0.3707, 0, 0.3106], ["Pb", "4i", 0.0798, 0, 0.3881], ["Pb", "4i", 0.2963, 0, 0.9226]]}}, "notes_on_the_results": {"notes": ["The values with spin–orbit coupling rest on a further run, with no atom moved. All the others leave it out. In our tests on six compounds, our DFT code and VASP differed by 0.01 eV per atom on average in the coupling's effect on the formation energy. The coupling's change in the states at the Fermi level is only rough, above all near a band's edge, since its tetrahedra aren't corrected for the bands' curvature.", "The relaxed crystal is itself among the listed phases, one from OQMD.", "No lower state came from starting with parallel or opposed spins."]}, "run_times": {"relaxation_and_ground_state": ["The learned potential PET-MAD, first guess at the structure, which DFT may not use (9 atoms): 18 s on 4 vCPUs (AMD EPYC).", "Our DFT code, r²SCAN single point, 11 runs: from 6 s (9 atoms, 120 k-points, light settings) to 36 s (9 atoms, 120 k-points, spin-polarised, light settings) on 4 vCPUs, summing to 4.1 min.", "Our DFT code, r²SCAN single point (18 atoms, 72 k-points, spin-polarised, light settings): 3 s on one H100 GPU.", "Our DFT code, r²SCAN relaxation (9 atoms, 180 k-points, 6 steps): 43 s on 4 vCPUs (Intel Xeon Platinum 8488C).", "Our DFT code, r²SCAN single point with band energies (9 atoms, 192 k-points, bands at 252 k-points): 43 s on 4 vCPUs (Intel Xeon 6975P-C).", "Our DFT code, r²SCAN single point with density of states (9 atoms, 100 k-points, 800-point k-mesh for the density of states): 23 s on 4 vCPUs (Intel Xeon 6975P-C).", "Our DFT code, r²SCAN+SOC single point with density of states (9 atoms, 100 k-points, 800-point k-mesh for the density of states): 44 s on 16 vCPUs (Intel Xeon).", "Together these used 37 vCPU-minutes and 3 s of an H100."]}}